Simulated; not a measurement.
{"formula": "MnF2", "space_group": "Fm-3m", "property": "effective masses", "method": {"name": "r²SCAN+U without spin–orbit coupling or phonons, as the bare bands' conductivity masses, averaged over each edge's carriers at 300 K", "program": "The DFT code and BoltzTraP2 26.3.1"}, "notes": ["The distance to the next band is the least at one k-point, among the states within 0.1 eV of the edge.", "The masses are averaged over magnetic domains.", "The moments are held in their order, which a real crystal may have lost at 300 K. Another order, even of nearly the same energy, can halve or double a heavy mass.", "The magnetic cell is 4 times as large as the crystal's primitive cell. That folds the bands, so the next band can be the same one, brought from another wavevector.", "These masses can depend strongly on the U, and with the same U two codes differed by a quarter in one of our tests. Real carriers in such a crystal may hop as small polarons, which are left out.", "The remaining notes are on the crystal's structure and ground state.", "In our tests on five chlorides and bromides, the gap in r²SCAN with a U was up to 1.5 eV too narrow. We have tested no fluoride, whose gap may be several eV too narrow.", "r²SCAN+U can choose the wrong magnetic order, or give one to a crystal that really has none."], "caution": "Some of these results are doubtful; see the notes after them.", "structure": {"cell": {"a": 5.173}, "sites": [["Mn", "4a", 0, 0, 0], ["F", "8c", 0.25, 0.25, 0.25]], "relaxed_in": "r²SCAN+U (U = 1.7 eV on Mn)", "starting_structure": "a calculated one from the Alexandria database"}, "values": {"electron_mass_mₑ": 0.49, "electron_density_of_states_mass_mₑ": 0.49, "effective_density_of_conduction_states_at_300_K_per_cm3": 8.5e+18, "distance_to_the_next_conduction_band_of_its_spin_eV": 1.52, "hole_mass_mₑ": 7.0, "hole_density_of_states_mass_mₑ": 6.5, "effective_density_of_valence_states_at_300_K_per_cm3": 4.2e+20, "distance_to_the_next_valence_band_of_its_spin_eV": 0.08}, "ground_state": {"method": "r²SCAN+U", "program": "dft", "energy_above_hull_meV_per_atom": 27, "magnetic_order": "antiferromagnetic"}, "notes_on_the_results": {"notes": ["The remaining notes are on the crystal's structure and ground state.", "The crystal lies 27 meV per atom above another structure of this formula, a measured one (COD 9007535) in space group P4_2/mnm."], "on_the_method": {"known_error": "We have no test on magnets or on bands as narrow as its holes', whose masses depend strongly on the functional and the U, and whose real carriers often hop as small polarons."}}, "run_times": {"this_property": ["r²SCAN+U single point with band energies, 5 runs (12 atoms, 432 k-points, spin-polarised): from 9 s (bands at 48 k-points) to 21 s (bands at 320 k-points) on 16 vCPUs (AMD EPYC), summing to 68 s.", "BoltzTraP2, band interpolation and Boltzmann transport (12 atoms, 10 bands, 252 irreducible k-points): 7 s on 4 vCPUs (AMD EPYC).", "Together these used 19 vCPU-minutes."]}}